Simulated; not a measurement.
{"formula": "Li3Sc2VO6", "space_group": "P-1", "property": "orbital make-up of the electronic states", "method": {"name": "r²SCAN+U (U = 1 eV on V), with Löwdin's projections of the states", "program": "our DFT code", "known_error": "In our tests on eleven compounds of Cr to Ni, VASP's U, which acts on other orbitals than our DFT code's, gave the d states 1 to 9 points more of the valence edge, in one made the lowest empty state another band's, and moved the d states' centre up by up to 0.4 eV and the anion's p down by up to 0.6 in the five where those were compared, while another choice of orbitals often changes a share by 10 to 60% of itself."}, "notes": ["Our DFT code projects the states on free atoms' orbitals, made orthogonal by Löwdin's method, and our own script averages over energy, so counts and shares are approximate.", "A shell's centre is the mean energy of the middle 80% of its filled states, over all its element's atoms, and its marks are the means around their 10% and 90% points. Its count includes its share of the bonds, so a formally empty shell has one too.", "What a shell has below the lowest energy that is counted, as in the 2s bands of N, O and F, is left out, so its count can be short.", "Energies are from the valence-band top, and states are counted down to −12 eV. A shell may have gaps between its marks, so its centre is a mean and needn't be a level. Weight in a distant band can pull a mark far out, and the centre too.", "The U lowers the filled states of the shell that it acts on and raises the empty ones, so these figures depend on its size.", "The shares of the highest filled and the lowest empty state are means over any states that are degenerate with them. Those within 0.3 eV can differ, since a flatter band nearby can outweigh that state.", "The rest of the states lies in shells that aren't named, such as most elements' outer s, or in no orbital, as between the atoms. Most metals' empty p shells aren't projected on, so their neighbours' counts and shares take in part of that weight.", "The d shell of Sc is wide enough to take in part of the neighbours' states, so its weight in the filled states can be too high.", "The remaining notes are on the crystal's structure and ground state.", "In our tests on oxides, the gap in r²SCAN with a U missed measured ones by 0.5 eV on average, and was about as often too wide as too narrow.", "r²SCAN+U can choose the wrong magnetic order, or give one to a crystal that really has none.", "With a U, an order of the d orbitals can distort a crystal far more than it really does."], "caution": "The crystal's structure or ground state is in some doubt; see the notes after the results.", "structure": {"cell": {"a": 3.05, "b": 5.98, "c": 6.746, "alpha": 101.7, "beta": 102.84, "gamma": 90.36}, "sites": [["Li", "1a", 0, 0, 0], ["Li", "2i", 0.3435, 0.6743, 0.6866], ["Sc", "2i", 0.3335, 0.1729, 0.6696], ["V", "1c", 0, 0.5, 0], ["O", "2i", 0.1569, 0.5829, 0.3123], ["O", "2i", 0.1728, 0.0715, 0.3409], ["O", "2i", 0.4838, 0.7345, 0.0055]], "relaxed_in": "r²SCAN+U (U = 1 eV on V)", "starting_structure": "a calculated one from the Alexandria database"}, "values": {"filled_shells": {"Sc 3d": {"electrons_per_atom": 1.3, "centre_eV": -4.32, "lower_mark_eV": -5.5, "upper_mark_eV": -3.1}, "V 3d": {"electrons_per_atom": 3.2, "centre_eV": -2.29, "lower_mark_eV": -5.3, "upper_mark_eV": -0.1}, "O 2p": {"electrons_per_atom": 5.1, "centre_eV": -3.84, "lower_mark_eV": -5.3, "upper_mark_eV": -2.5}}, "shares_within_0.3_eV_of_the_valence_band_top_percent": {"V 3d": 75, "O 2p": 21, "Sc 3d": 2, "the rest": 2}, "shares_within_0.3_eV_of_the_conduction_band_bottom_percent": {"V 3d": 79, "O 2p": 13, "Sc 3d": 6, "the rest": 2}, "shares_of_the_highest_filled_state_percent": {"V 3d": 72, "O 2p": 25, "Sc 3d": 1, "the rest": 1}, "shares_of_the_lowest_empty_state_percent": {"V 3d": 72, "Sc 3d": 13, "O 2p": 12, "the rest": 2}}, "ground_state": {"method": "r²SCAN+U", "program": "our DFT code", "energy_above_hull_meV_per_atom": 39, "magnetic_order": "antiferromagnetic"}, "notes_on_the_results": {"notes": ["The remaining notes are on the crystal's structure and ground state.", "The crystal's relaxation began in space group C2/m with 12 atoms in the primitive cell, and didn't keep that symmetry.", "Against the structure on which the magnetic orders were first compared, the lowest one's relaxation shifts atoms by up to 0.06 Å.", "The electrons with a U may settle in several states, and this is the lowest that a search found in this cell."]}, "run_times": {"this_property": ["Our DFT code, r²SCAN+U single point with density of states (24 atoms, 100 k-points, 990-point k-mesh for the density of states, spin-polarised): 2.8 min on 16 vCPUs (Intel Xeon)."]}}